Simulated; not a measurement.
{"material": "amorphous SiO₂/largely crystalline HfO₂ with an oxide layer of 75% Y and 25% Mg", "family": "dipole layers between amorphous silica and largely crystalline hafnia", "design": {"dopant": "Mg", "codopant": "Y", "share": 75}, "added_cations_1e14_per_cm2": {"Mg": 1.81, "Y": 5.44}, "method": "Learned potentials made this structure. NEP89 quenched the two films, and PET-MAD relaxed them, and then, with every mass set to 25 u, melted the middle of the stack at 5000 K, held it at 3200 K for 4.5 ps, cooled it to 1400 K in 9 ps and then to 100 K, and relaxed it. r²SCAN at 500 eV (PAW, Γ point, dipole correction) then relaxed it for up to 12 steps, towards 0.12 eV/Å. Atoms tagged 0 stayed where the potentials put them, and those tagged 2 moved as one body. The undoped stacks' and crystalline oxides' values were calculated beforehand in the DFT code, with the same PAW files. A threshold shift is the vacuum step of a blank, which is the same stack with a layer of HfO₂, less this stack's.", "check_against_measurements": "This method missed its check: for six elements, differences between mean shifts were 0.32 V off, where 0.25 was allowed and predicting no change gives 0.44. That supports a large change's direction, and not its size. The other quantities are unchecked. Measured with Y alone, in other stacks: −0.14 V for 0.1 nm of its oxide, and −0.22 V for 0.7 nm (Zheng et al., IEEE Transactions on Electron Devices, 2022).", "limits": "There is no silicon channel, gate metal or fixed charge, and the layer was put at the interface by hand. The potentials have no explicit long-range electrostatics. PET-MAD's energies favour large dipoles more than r²SCAN's do, so it probably exaggerates differences between layers. The slab's free faces can set its gap. The melt's height is fixed by an assumed volume for each oxide, which the added thickness mostly repeats.", "note": "This is one small glass. Its step scatters from glass to glass by 0.6 to 1.2 V, depending on the layer, so only the mean of many is a prediction. A state's shares are as the DFT code divides it among the atoms, and another division would give other shares.", "zero_of_the_shifts": "The blank only adds HfO₂ to HfO₂, which should shift nothing, yet its vacuum step lies 0.26 ± 0.05 V from that of the stack with no layer, for an unknown cause. So the zero of these shifts is unsure by about that much, and those from the blank were mostly more negative than the measured ones.", "threshold_shift_of_all_cells_V": {"mean": -0.417, "standard_error": 0.074, "cells": 127, "mean_from_the_stack_with_no_layer": -0.151}, "r2SCAN": {"vacuum_step_hafnia_less_silica_eV": 1.694, "slab_gap_eV": 2.423, "highest_filled_state_shares": {"O": 0.96, "Si": 0.0, "Hf": 0.04, "Y": 0.0, "Mg": 0.0}, "lowest_empty_state_shares": {"O": 0.68, "Si": 0.23, "Hf": 0.0, "Y": 0.02, "Mg": 0.07}, "threshold_shift_V": -3.033, "largest_force_left_eV_per_angstrom": 0.116, "dopants": {"Mg": {"effective_coordination_number": 3.83, "oxygen_bond_angstrom": 2.027, "share_of_its_oxygens_on_Si": 0.67, "share_of_its_oxygens_on_Hf": 0.44}, "Y": {"effective_coordination_number": 5.11, "oxygen_bond_angstrom": 2.259, "share_of_its_oxygens_on_Si": 0.5, "share_of_its_oxygens_on_Hf": 0.67}}, "Si_O_Si_bridges": 41, "oxygens_on_one_Si": 14, "O_O_bonds": 0}, "structure_from_the_learned_potentials": {"cell_angstrom": [10.5, 10.5, 29.0], "elements": "O Si O O O O Si O O O Si O O O Si O O Si O Si O Si O O O Si O Si Si O Si Si O O O O Si O O O O O Si O O O O O Si Si Si Si O O O O O O O O Si O O Si Si Si O O Si O Si O Hf O O O Hf Hf Hf O O O Hf Hf O O O Hf Hf O O Hf O O O O Hf O O Hf Hf Hf O O O O O O Hf O Hf O O O O O Hf O Hf Hf O Hf O Hf O O O O O O Hf O Hf O O O O O Hf Hf O O O O Y Mg O O O Y O O O Y Mg Y O O Y Y O O O", "tags": "1010111101100101101110101000101111011100001000010010101001000001011011002222222111221221121211111221122211222111212121212121212122112212121112111111111111111111111", "positions_angstrom": [[5.365, 2.723, 12.515], [9.276, 6.598, 8.963], [0.867, 2.362, 11.149], [2.996, 5.014, 5.246], [7.551, 1.986, 11.302], [6.821, 7.258, 11.848], [7.625, 3.942, 15.027], [8.225, 9.091, 13.188], [1.563, 6.036, 6.977], [8.703, 6.306, 10.378], [0.383, 0.8, 11.323], [9.256, 2.443, 7.531], [2.486, 1.594, 8.971], [5.566, 9.134, 12.886], [8.118, 1.306, 7.42], [0.466, 0.525, 12.9], [3.153, 6.922, 10.922], [5.619, 5.34, 8.517], [3.814, 0.851, 11.328], [2.944, 0.423, 10.04], [7.699, 3.333, 13.528], [3.418, 9.474, 7.5], [9.082, 3.426, 15.575], [8.483, 7.932, 8.445], [7.219, 9.86, 10.856], [4.455, 5.193, 5.949], [5.246, 6.572, 5.587], [1.819, 4.564, 6.314], [6.962, 8.908, 12.181], [4.248, 5.209, 7.607], [4.175, 1.563, 12.812], [1.156, 3.775, 10.362], [7.035, 4.6, 11.468], [0.395, 4.935, 11.227], [0.328, 7.123, 8.91], [7.535, 5.549, 15.278], [8.49, 8.856, 14.812], [2.708, 4.247, 10.373], [0.644, 3.569, 8.818], [4.739, 2.2, 7.663], [10.146, 8.079, 6.536], [4.772, 8.794, 6.925], [7.819, 5.988, 11.679], [6.522, 4.073, 7.998], [7.016, 1.912, 6.386], [3.622, 9.763, 9.103], [6.17, 6.789, 8.045], [9.516, 0.551, 10.458], [5.922, 2.996, 6.907], [5.887, 7.631, 6.672], [7.882, 0.758, 10.327], [8.675, 8.676, 7.019], [2.976, 2.598, 13.182], [8.685, 10.321, 7.068], [1.51, 10.234, 10.599], [0.257, 4.085, 6.211], [2.465, 3.141, 6.835], [8.939, 5.863, 12.816], [2.119, 8.528, 7.353], [7.323, 1.287, 8.834], [10.026, 3.853, 7.664], [3.101, 0.407, 6.767], [5.366, 3.873, 5.647], [3.736, 5.391, 10.932], [0.922, 7.451, 7.416], [6.882, 3.144, 12.17], [4.172, 5.22, 12.485], [9.201, 5.213, 8.064], [0.064, 5.837, 12.598], [5.087, 5.318, 10.017], [3.167, 1.871, 7.515], [7.318, 8.254, 6.182], [9.564, 2.474, 22.224], [8.209, 9.478, 23.685], [2.958, 5.974, 23.694], [8.208, 5.974, 23.686], [9.576, 5.973, 22.217], [6.907, 4.221, 23.323], [9.576, 9.475, 22.216], [9.382, 5.922, 20.07], [8.384, 2.315, 17.928], [4.408, 9.465, 20.0], [1.662, 7.724, 23.324], [6.913, 7.724, 23.316], [6.626, 7.875, 18.744], [8.15, 0.738, 21.734], [5.759, 2.476, 23.752], [9.316, 1.345, 16.385], [6.458, 6.861, 16.698], [2.9, 4.216, 21.743], [2.594, 3.646, 15.605], [1.654, 0.726, 23.331], [9.448, 2.495, 20.137], [10.456, 7.953, 18.54], [2.614, 7.944, 18.381], [4.516, 6.33, 15.035], [2.993, 7.474, 16.152], [0.506, 2.474, 23.754], [5.429, 4.222, 21.939], [6.356, 2.12, 17.342], [4.616, 4.296, 19.139], [4.324, 5.974, 22.222], [0.18, 4.222, 21.941], [5.768, 5.979, 23.744], [9.047, 9.48, 20.103], [5.048, 0.51, 17.24], [2.912, 7.726, 21.74], [5.428, 0.728, 21.94], [4.312, 2.476, 22.231], [2.49, 4.22, 18.645], [4.37, 0.734, 19.126], [4.233, 6.055, 20.092], [5.769, 9.473, 23.746], [4.76, 8.239, 16.904], [5.439, 7.726, 21.928], [7.318, 1.007, 15.96], [6.907, 0.727, 23.323], [9.916, 0.231, 18.0], [4.323, 9.476, 22.224], [1.141, 9.538, 18.053], [2.95, 2.477, 23.712], [4.606, 7.718, 19.005], [8.151, 4.215, 21.735], [8.658, 4.106, 19.253], [0.517, 5.978, 23.748], [1.495, 6.24, 16.642], [2.958, 9.477, 23.696], [4.376, 2.489, 20.106], [0.18, 0.728, 21.94], [2.899, 0.738, 21.745], [2.34, 2.729, 17.359], [2.404, 0.788, 18.355], [1.655, 4.221, 23.33], [8.2, 2.476, 23.703], [2.694, 8.115, 14.218], [0.191, 7.725, 21.931], [6.55, 0.979, 19.174], [8.164, 7.726, 21.73], [8.471, 0.817, 19.575], [8.576, 7.648, 19.368], [8.299, 6.541, 17.551], [0.516, 9.472, 23.747], [6.654, 3.926, 18.814], [1.588, 9.163, 16.224], [1.209, 6.035, 18.867], [1.481, 7.82, 10.662], [7.077, 8.603, 15.56], [4.367, 2.872, 17.575], [4.579, 0.734, 14.094], [9.865, 5.712, 16.075], [9.43, 10.149, 15.197], [0.591, 5.032, 13.894], [6.204, 3.436, 15.656], [4.325, 7.387, 13.067], [5.677, 10.269, 15.492], [1.105, 2.861, 14.155], [0.58, 7.369, 12.321], [5.037, 5.835, 17.715], [0.745, 9.065, 14.128], [4.345, 4.154, 14.495], [9.626, 7.693, 14.938], [10.177, 4.571, 18.013], [0.779, 1.884, 16.104]]}, "structure_after_r2SCAN": {"cell_angstrom": [10.5, 10.5, 29.0], "elements": "O Si O O O O Si O O O Si O O O Si O O Si O Si O Si O O O Si O Si Si O Si Si O O O O Si O O O O O Si O O O O O Si Si Si Si O O O O O O O O Si O O Si Si Si O O Si O Si O Hf O O O Hf Hf Hf O O O Hf Hf O O O Hf Hf O O Hf O O O O Hf O O Hf Hf Hf O O O O O O Hf O Hf O O O O O Hf O Hf Hf O Hf O Hf O O O O O O Hf O Hf O O O O O Hf Hf O O O O Y Mg O O O Y O O O Y Mg Y O O Y Y O O O", "tags": "1010111101100101101110101000101111011100001000010010101001000001011011002222222111221221121211111221122211222111212121212121212122112212121112111111111111111111111", "positions_angstrom": [[5.208, 2.659, 12.171], [9.276, 6.598, 8.963], [0.797, 2.327, 11.1], [2.996, 5.014, 5.246], [7.541, 1.874, 11.342], [6.691, 7.167, 11.706], [7.352, 4.078, 14.882], [7.967, 9.082, 13.026], [1.563, 6.036, 6.977], [8.668, 6.32, 10.353], [0.305, 0.764, 11.236], [9.256, 2.443, 7.531], [2.486, 1.594, 8.971], [5.304, 9.1, 12.485], [8.118, 1.306, 7.42], [0.329, 0.497, 12.802], [3.036, 6.873, 10.882], [5.619, 5.34, 8.517], [3.625, 0.799, 11.36], [2.876, 0.391, 10.026], [7.395, 3.4, 13.419], [3.418, 9.474, 7.5], [8.795, 3.561, 15.438], [8.483, 7.932, 8.445], [7.15, 9.768, 10.652], [4.455, 5.193, 5.949], [5.246, 6.572, 5.587], [1.819, 4.564, 6.314], [6.765, 8.834, 11.964], [4.248, 5.209, 7.607], [4.083, 1.583, 12.774], [1.117, 3.755, 10.367], [7.028, 4.49, 11.211], [0.301, 4.903, 11.172], [0.328, 7.123, 8.91], [7.219, 5.682, 15.069], [8.208, 8.937, 14.655], [2.669, 4.2, 10.381], [0.644, 3.569, 8.818], [4.739, 2.2, 7.663], [10.146, 8.079, 6.536], [4.772, 8.794, 6.925], [7.704, 5.912, 11.574], [6.522, 4.073, 7.998], [7.016, 1.912, 6.386], [3.622, 9.763, 9.103], [6.17, 6.789, 8.045], [9.466, 0.495, 10.352], [5.922, 2.996, 6.907], [5.887, 7.631, 6.672], [7.834, 0.696, 10.302], [8.675, 8.676, 7.019], [2.892, 2.61, 13.218], [8.685, 10.321, 7.068], [1.42, 10.193, 10.5], [0.257, 4.085, 6.211], [2.465, 3.141, 6.835], [8.785, 5.779, 12.744], [2.119, 8.528, 7.353], [7.323, 1.287, 8.834], [10.026, 3.853, 7.664], [3.101, 0.407, 6.767], [5.366, 3.873, 5.647], [3.676, 5.365, 10.933], [0.922, 7.451, 7.416], [6.736, 3.092, 12.014], [4.105, 5.212, 12.482], [9.201, 5.213, 8.064], [-0.089, 5.83, 12.52], [5.014, 5.332, 9.987], [3.167, 1.871, 7.515], [7.318, 8.254, 6.182], [9.191, 2.63, 22.026], [7.836, 9.634, 23.487], [2.585, 6.13, 23.497], [7.835, 6.129, 23.488], [9.203, 6.129, 22.02], [6.534, 4.377, 23.126], [9.203, 9.631, 22.018], [9.08, 6.066, 19.877], [8.047, 2.478, 17.759], [4.068, 9.576, 19.859], [1.289, 7.879, 23.127], [6.54, 7.88, 23.118], [6.336, 8.032, 18.542], [7.777, 0.894, 21.537], [5.386, 2.632, 23.555], [8.974, 1.457, 16.239], [6.159, 6.966, 16.526], [2.527, 4.372, 21.546], [2.18, 3.79, 15.504], [1.281, 0.882, 23.134], [9.084, 2.659, 19.948], [10.139, 8.091, 18.336], [2.337, 8.103, 18.198], [4.274, 6.426, 14.978], [2.731, 7.608, 16.051], [0.133, 2.63, 23.556], [5.056, 4.377, 21.742], [5.994, 2.257, 17.235], [4.271, 4.472, 18.951], [3.951, 6.13, 22.024], [-0.193, 4.377, 21.744], [5.395, 6.135, 23.546], [8.718, 9.628, 19.904], [4.612, 0.725, 17.178], [2.54, 7.882, 21.542], [5.055, 0.884, 21.742], [3.939, 2.631, 22.033], [2.16, 4.381, 18.51], [4.018, 0.864, 19.084], [3.904, 6.216, 19.906], [5.396, 9.628, 23.548], [4.51, 8.474, 16.692], [5.066, 7.882, 21.73], [6.973, 1.034, 15.96], [6.534, 0.883, 23.125], [9.601, 0.373, 17.83], [3.95, 9.632, 22.026], [0.829, 9.692, 17.891], [2.577, 2.633, 23.515], [4.322, 7.868, 18.85], [7.778, 4.371, 21.538], [8.322, 4.271, 19.037], [0.144, 6.133, 23.551], [1.211, 6.394, 16.5], [2.585, 9.633, 23.498], [4.016, 2.676, 19.892], [-0.193, 0.884, 21.743], [2.526, 0.894, 21.547], [1.992, 2.869, 17.262], [2.062, 0.936, 18.241], [1.282, 4.377, 23.133], [7.828, 2.632, 23.506], [2.449, 8.176, 14.083], [-0.182, 7.881, 21.734], [6.2, 1.134, 19.05], [7.791, 7.882, 21.533], [8.128, 0.972, 19.407], [8.263, 7.788, 19.198], [7.959, 6.527, 17.43], [0.143, 9.627, 23.549], [6.297, 4.097, 18.618], [1.318, 9.306, 16.073], [0.899, 6.182, 18.743], [1.4, 7.84, 10.672], [6.797, 8.668, 15.394], [4.026, 3.171, 17.271], [4.565, 0.746, 14.017], [9.616, 5.79, 15.952], [9.101, 10.264, 15.008], [0.451, 5.066, 13.813], [5.968, 3.543, 15.545], [4.116, 7.415, 13.012], [5.36, 10.261, 15.611], [0.901, 2.871, 14.045], [0.373, 7.366, 12.221], [4.645, 6.07, 17.544], [0.481, 9.1, 14.045], [4.048, 4.232, 14.612], [9.347, 7.784, 14.839], [9.93, 4.667, 17.855], [0.467, 1.946, 15.957]]}, "run_times": ["melt and quench of 2 cells with the learned potential PET-MAD, 64 runs (163 atoms): 2,088 to 6,359 s each on 4 vCPUs (AMD EPYC, Intel Xeon).", "r²SCAN relaxation, 127 runs (163 atoms): 118 to 863 s each on 16 vCPUs (AMD EPYC, Intel Xeon).", "HSE06 single point, 4 runs (163 atoms): 732 to 803 s each on 16 vCPUs (AMD EPYC, Intel Xeon)."]}